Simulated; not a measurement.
{"formula": "MgZn2N2", "space_group": "P-3m1", "property": "self-trapping of a carrier as a small polaron", "of": {"carrier": "electron"}, "method": {"name": "r²SCAN supercell at one k-point, searched from several distortions in PBEsol, with the carrier's self-interaction avoided by taking its energy from an orbital of the distorted, neutral cell and its forces from a run with a twentieth of it", "program": "VASP 6.6.1, with our DFT code for the permittivities", "known_error": "In 34 cases in oxides and halides, of which only three were free holes, it agreed with measurement on whether a carrier traps itself."}, "notes": ["A starting distortion around a single atom was calculated for Zn, and for no other element."], "values": {"trapping_energy_eV": 0.0}, "structure": {"cell": {"a": 3.309, "c": 5.73}, "sites": [["Mg", "1a", 0, 0, 0], ["Zn", "2d", "1/3", "2/3", 0.3476], ["N", "2d", "1/3", "2/3", 0.7665]], "relaxed_in": "r²SCAN", "starting_structure": "a calculated one from the Alexandria database"}, "ground_state": {"method": "r²SCAN", "program": "our DFT code", "energy_above_hull_meV_per_atom": 30, "magnetic_order": "none"}, "notes_on_the_results": {"notes": ["The supercell has 90 atoms, and its images lie 9.9 Å apart. In that cell, at one mean-value k-point, away from Γ, VASP relaxed two starting distortions with PBEsol, in which none bound the electron, and then the likeliest of them with r²SCAN. In r²SCAN, at that k-point, the undistorted cell's lowest empty orbital is 70% on N, 25% on Zn and 5% on Mg, counting only what lies within spheres about the atoms, which would miss much of it if it is s-like.", "No self-trapped electron was found. From the likeliest starting structure it spread too far to count as localised in both functionals, even when the forces that it exerts on the atoms were artificially increased. So the trapping energy is given as 0. A large polaron, wider than the cell, isn't ruled out.", "The remaining notes are on the crystal's structure and ground state.", "At its size, the gap in r²SCAN is typically 20 to 40% too narrow, by our tests, and can be under half the real one."]}, "run_times": {"this_property": ["Our DFT code, r²SCAN single point (5 atoms, 196 k-points): 4 s on 4 vCPUs (AMD EPYC).", "Our DFT code, r²SCAN DFPT Γ-point phonons, permittivity and Born charges with their ground state (5 atoms, 847 k-points, further k-points of its own for the field's response): 34 s on 4 vCPUs (Intel Xeon 6975P-C)."]}}